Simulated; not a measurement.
{"formula": "Ti6IrSn2", "space_group": "P-62m", "property": "electric field gradients and quadrupole couplings", "method": {"name": "r²SCAN", "program": "dft", "known_error": "These runs use the DFT code's usual PAW data, as the ground state did."}, "notes": ["The gradients are for atoms at rest. Vzz is the tensor's principal value of largest size. A coupling is the size of eQVzz/h, for the isotope's tabulated quadrupole moment Q (Stone, IAEA, INDC(NDS)-0833, 2021). A site's number counts its element's sites in the structure's order.", "Spin–orbit coupling is left out, which can move the gradients at and beside Ir and Sn. In our tests it moved some heavy elements' by next to nothing, and Bi's in Bi₂Se₃ by over half."], "caution": "Some of these results are doubtful; see the notes after them.", "structure": {"cell": {"a": 7.613, "c": 3.254}, "sites": [["Ti", "3f", 0.3872, 0, 0], ["Ti", "3g", 0.7459, 0, 0.5], ["Ir", "1a", 0, 0, 0], ["Sn", "2d", "1/3", "2/3", 0.5]], "relaxed_in": "r²SCAN", "starting_structure": "a calculated one from the Alexandria database"}, "values": {"sites": {"Ti1": {"Vzz_1e21_V_per_m2": 3.75, "asymmetry": 0.15, "isotope": "49Ti", "quadrupole_coupling_size_MHz": 22.4, "highest_NQR_line_MHz": 4.78}, "Ti2": {"Vzz_1e21_V_per_m2": -2.1, "asymmetry": 0.74, "isotope": "49Ti", "quadrupole_coupling_size_MHz": 12.5, "highest_NQR_line_MHz": 2.53}, "Ir": {"Vzz_1e21_V_per_m2": 46.7, "asymmetry": 0.04, "Vzz_axis": "along c", "isotope": "191Ir", "quadrupole_coupling_size_MHz": 922, "highest_NQR_line_MHz": 461}, "Sn": {"Vzz_1e21_V_per_m2": 19.9, "asymmetry": 0.03}}}, "ground_state": {"method": "r²SCAN", "program": "dft", "energy_above_hull_meV_per_atom": 37, "magnetic_order": "antiferromagnetic"}, "notes_on_the_results": {"notes": ["By Löwdin's projections in the DFT code, Ir's d orbitals hold 7.94 electrons, and dxy + dx²−y² − (dxz + dyz)/2 − dz² is +0.01, with z along the axis of Vzz. These counts move charge from anions to cations, so they compare only between sites with like neighbours, and to about 0.03 electron. A positive imbalance makes Vzz more positive, but uneven p orbitals, which aren't counted, often outweigh it.", "The gradient at Ir is less sure than the known error says.", "At Ti1, Ti2 and Sn, a coarser mesh of k-points may change the gradient by up to a quarter, or by 0.04 × 10²¹ V/m² where it is small.", "The gradients are those of the magnetic state, whose order, uneven filling of the orbitals or slight distortion can give a site a gradient or an asymmetry that the structure's symmetry forbids. Where it makes a site's atoms differ, the largest is given. Vzz runs from +3.63 to +3.75 at Ti1 and from −2.10 to −1.91 at Ti2. An NQR line leaves out the hyperfine field of that order, which would split it.", "The remaining notes are on the crystal's structure and ground state.", "Only some starts reach its moments, and DFT often gives such a metal moments that the real one lacks, so this one's may not be real.", "In its magnetic order, a distortion shifts atoms by up to 0.01 Å, which is averaged out in the structure that is given."]}, "run_times": {"this_property": ["r²SCAN single point with electric field gradients (18 atoms, 640 k-points, spin-polarised): 2.5 min on 16 vCPUs (Intel Xeon).", "r²SCAN single point with electric field gradients on a coarser k-mesh as a check (18 atoms, 300 k-points, spin-polarised): 1.9 min on 16 vCPUs (Intel Xeon).", "r²SCAN single point (18 atoms, 392 k-points, spin-polarised): 1.9 min on 16 vCPUs (AMD EPYC).", "Together these used 1.7 vCPU-hours."]}}